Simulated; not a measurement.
{"formula": "CsReF6", "space_group": "R-3", "property": "relaxed structure and formation energy", "method": {"name": "r²SCAN", "program": "dft", "known_error": "On oxides and halides in our tests, it missed measured formation enthalpies by 0.07 eV per atom and volumes by 1% on average. Its competing phases and elements may have used one too. Put on one zero, their energies agreed within 0.13 meV per atom in nine of ten, but about one magnetic run in fifty ended in another state."}, "notes": ["A learned potential took the relaxation's first steps, and DFT finished it. No distortion of lower symmetry was looked for, except any that an order of spins or orbitals brings, so the crystal may be unstable against one.", "The values with spin–orbit coupling rest on a further run, with no atom moved and the spins started along c. All the others leave it out.", "The hull is built from a list of measured and predicted phases of these elements, in the same method. Most of those were relaxed by a learned potential and then loosely by DFT, which in a few left the potential's cell as it was.", "In our tests the cohesive energies of 22 transition metals missed by 0.4 eV per atom on average, and a compound carries its elements' errors in proportion.", "The formation energy is relative to bcc Cs, hcp Re and F₂ molecules.", "The magnetic orders were compared without spin–orbit coupling, which is strong on Re, and can change which is lowest.", "r²SCAN can choose the wrong magnetic order, or give one to a crystal that really has none."], "caution": "Some of these results are doubtful; see the notes after them.", "values": {"formation_energy_eV_per_atom": -2.658, "energy_above_hull_meV_per_atom": 0, "cohesive_energy_eV_per_atom": 4.35, "band_gap_eV": 0.49, "gap_is_direct": false, "least_direct_gap_eV": 0.51, "density_g_per_cm3": 5.01, "volume_Å3_per_atom": 17.95, "magnetic_order": "ferromagnetic", "kind_of_order_is_decided_in_this_method": false, "net_moment_μB_per_formula_unit": 2.0, "formation_energy_with_spin_orbit_eV_per_atom": -2.656, "band_gap_with_spin_orbit_eV": 0.45, "dimensions_of_bonding": 3, "is_polar": false, "nearest_neighbours_Å": {"Re–F": 1.89, "Cs–F": 3.12}, "neighbours": {"Cs": "12 F (6 at 3.12 and 6 at 3.29 Å) [distorted CsF₁₂ cuboctahedron]", "Re": "6 F at 1.89 Å [ReF₆ octahedron]", "F": "1 Re at 1.89 Å and 2 Cs at 3.12 and 3.29 Å"}, "lowest_mixture_of_other_formulas": [{"formula": "CsReF7", "space_group": "Pbca", "share_of_atoms": 0.562, "formation_energy_eV_per_atom": -2.589, "structure_is_by_analogy": true}, {"formula": "Cs2ReF6", "space_group": "P-3m1", "share_of_atoms": 0.281, "formation_energy_eV_per_atom": -2.798, "structure_is_from": "the Materials Project"}, {"formula": "ReF4", "space_group": "P-1", "share_of_atoms": 0.156, "formation_energy_eV_per_atom": -2.279, "structure_is_from": "our own calculations"}], "energy_above_that_mixture_meV_per_atom": -59}, "measured": ["Measured at an unlisted temperature: a = 7.853 Å and c = 8.140 Å (Hoskins et al., Inorganica Chimica Acta 88, 217, 1984; COD 1530107). The relaxed volume is 0.9% smaller. In the measured cell, the relaxed fractional coordinates put every atom within 0.08 Å of its measured place.", "Measured: volume 18.11 Å³/atom (diffraction)."], "structure": {"cell": {"a": 7.857, "c": 8.057}, "sites": [["Cs", "3a", 0, 0, 0], ["Re", "3b", 0, 0, 0.5], ["F", "18f", 0.0501, 0.2146, 0.639]], "relaxed_in": "r²SCAN", "before_relaxation": {"source": "a measured one from the Crystallography Open Database", "space_group": "R-3", "cell": {"a": 7.853, "c": 8.14}, "sites": [["Cs", "3a", 0, 0, 0], ["Re", "3b", 0, 0, 0.5], ["F", "18f", 0.0582, 0.2143, 0.6344]]}}, "notes_on_the_results": {"notes": ["Another structure of this formula, one from our own calculations in space group P-1, is level with the crystal, and has nearly the same volume.", "The relaxed crystal is itself among the listed phases, one from the Materials Project, and the Materials Project or the COD lists a sample in its space group.", "The magnetic order is undecided, since the lowest states are too close to rank with confidence.", "A distortion to a lower symmetry strains the crystal by up to 2.9% and shifts atoms by up to 0.09 Å, which is averaged out in the structure that is given. Before that averaging, Re has 6 F (4 at 1.88 and 2 at 1.93 Å).", "The band gap is indirect, from the zone-boundary point k = (0, 1, 0.5) to the zone-boundary point k = (0.5, 0.5, 0). Both edges of the gap belong to the majority spin. The least direct gap within one spin lies at the zone-boundary point k = (0.5, 0.5, 0). Here k is in the reciprocal axes of the conventional cell.", "Without a U, the gap in r²SCAN of a compound with moments on an open d shell can be several times too narrow."]}, "run_times": {"relaxation_and_ground_state": ["r²SCAN single point, 4 runs (8 atoms, spin-polarised): from 8 s (81 k-points) to 12 s (256 k-points, light settings) on 4 vCPUs (AMD EPYC), summing to 41 s.", "r²SCAN single point, 3 runs (spin-polarised): from 7 s (16 atoms, 98 k-points, light settings) to 19 s (8 atoms, 648 k-points) on 16 vCPUs (AMD EPYC), summing to 37 s.", "r²SCAN relaxation (8 atoms, 275 k-points, spin-polarised, 8 steps): 49 s on 16 vCPUs (AMD EPYC).", "r²SCAN single point, 4 runs (8 atoms): from 7 s (196 k-points, light settings) to 16 s (128 k-points, spin-polarised, light settings) on 4 vCPUs (AMD EPYC), summing to 52 s.", "r²SCAN single point, 14 runs (spin-polarised): from 6 s (8 atoms, 144 k-points, light settings) to 23 s (16 atoms, 216 k-points) on 16 vCPUs, summing to 2.8 min.", "r²SCAN relaxation, 3 runs (spin-polarised): from 55 s to 69 s (both of those: 16 atoms, 64 k-points, 22 steps) on 16 vCPUs (AMD EPYC), summing to 3.0 min.", "r²SCAN single point with band energies, 2 runs (8 atoms, 320 k-points, spin-polarised): 18 s (bands at 68 k-points) and 26 s (bands at 456 k-points) on 16 vCPUs (AMD EPYC).", "r²SCAN+SOC single point with band energies (8 atoms, 90 k-points, bands at 17 k-points): 38 s on 16 vCPUs (AMD EPYC).", "Together these used 2.4 vCPU-hours."]}}